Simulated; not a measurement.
{"formula": "Ge2AsTe3", "space_group": "Immm", "property": "relaxed structure and formation energy", "method": {"name": "r²SCAN+rVV10", "program": "dft", "known_error": "On compounds with a large volume per atom in our tests, it missed measured formation enthalpies by 0.06 eV per atom and volumes by 1.7% on average. Its competing phases and elements may have used one too. Put on one zero, their energies agreed within 0.13 meV per atom in nine of ten, but about one magnetic run in fifty ended in another state."}, "notes": ["A learned potential took the relaxation's first steps, and DFT finished it. No distortion of lower symmetry was looked for, except any that an order of spins or orbitals brings, so the crystal may be unstable against one.", "The values with spin–orbit coupling rest on a further run, with no atom moved. All the others leave it out.", "The hull is built from a list of measured and predicted phases of these elements, in the same method. Most of those were relaxed by a learned potential and then loosely by DFT, which in a few left the potential's cell as it was.", "The states at the Fermi level are averaged over about 0.1 eV.", "A label such as Te1 counts that element's sites, in the structure's order.", "The formation energy is relative to diamond Ge, grey As and trigonal Te.", "Our list of phases has no other structure of this formula, so none was compared."], "values": {"formation_energy_eV_per_atom": 0.059, "energy_above_hull_meV_per_atom": 109, "cohesive_energy_eV_per_atom": 3.06, "band_gap_eV": 0.0, "states_at_fermi_level_per_eV_per_atom": 0.46, "unenhanced_sommerfeld_coefficient_mJ_per_K2_per_mol_of_atoms": 1.09, "density_g_per_cm3": 6.52, "volume_Å3_per_atom": 25.59, "magnetic_order": "none", "formation_energy_with_spin_orbit_eV_per_atom": 0.065, "band_gap_with_spin_orbit_eV": 0.0, "states_at_fermi_level_with_spin_orbit_per_eV_per_atom": 0.47, "dimensions_of_bonding": 3, "is_polar": false, "nearest_neighbours_Å": {"As–Te": 2.94, "Ge–Te": 2.94}, "neighbours": {"Ge": "6 Te (2 at 2.94 and 4 at 2.95 Å) [GeTe₆ octahedron]", "As": "6 Te (4 at 2.94 and 2 at 2.95 Å)", "Te1": "4 Ge at 2.95 Å and 2 As at 2.95 Å", "Te2": "2 As at 2.94 Å and 4 Ge (2 at 2.94 and 2 at 2.95 Å)"}, "lowest_mixture_of_other_formulas": [{"formula": "GeTe", "space_group": "R-3m", "share_of_atoms": 0.5, "formation_energy_eV_per_atom": -0.069, "structure_is_from": "Alexandria"}, {"formula": "GeAs2", "space_group": "Pbam", "share_of_atoms": 0.25, "formation_energy_eV_per_atom": -0.059, "structure_is_from": "the Materials Project"}, {"formula": "Te", "share_of_atoms": 0.25}], "energy_above_that_mixture_meV_per_atom": 109}, "structure": {"cell": {"a": 4.229, "b": 5.908, "c": 12.291}, "sites": [["Ge", "4i", 0, 0, 0.3326], ["As", "2a", 0, 0, 0], ["Te", "2d", 0.5, 0, 0.5], ["Te", "4j", 0.5, 0, 0.1661]], "relaxed_in": "r²SCAN+rVV10", "before_relaxation": {"source": "a calculated one from the Alexandria database", "space_group": "Immm", "cell": {"a": 4.196, "b": 6.051, "c": 12.545}, "sites": [["Ge", "4i", 0, 0, 0.334], ["As", "2a", 0, 0, 0], ["Te", "2d", 0.5, 0, 0.5], ["Te", "4j", 0.5, 0, 0.1638]]}}, "notes_on_the_results": {"notes": ["No lower state came from starting with parallel or opposed spins."]}, "run_times": {"relaxation_and_ground_state": ["The learned potential PET-MAD, first guess at the structure, which DFT may not use (6 atoms): 11 s on 4 vCPUs (Intel Xeon).", "r²SCAN+rVV10 single point, 9 runs: from 7 s (6 atoms, 240 k-points, spin-polarised, light settings) to 26 s (12 atoms, 128 k-points, spin-polarised, light settings) on 4 vCPUs, summing to 1.9 min.", "r²SCAN+rVV10 single point (12 atoms, 128 k-points, spin-polarised, light settings): 6 s on 16 vCPUs (AMD EPYC).", "r²SCAN+rVV10 relaxation, 2 runs (6 atoms): 28 s (243 k-points, 9 steps) and 37 s (576 k-points, 4 steps) on 4 vCPUs (Intel Xeon).", "r²SCAN+rVV10 single point with band energies (6 atoms, 320 k-points, bands at 249 k-points): 10 s on 16 vCPUs (Intel Xeon).", "r²SCAN+rVV10 single point with density of states (6 atoms, 135 k-points, 1,080-point k-mesh for the density of states): 12 s on 4 vCPUs (Intel Xeon 6975P-C).", "r²SCAN+rVV10+SOC single point with density of states (6 atoms, 135 k-points, 1,080-point k-mesh for the density of states): 30 s on 4 vCPUs (Intel Xeon 6975P-C).", "Together these used 20 vCPU-minutes."]}}